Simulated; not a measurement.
{"formula": "ScIn3S6", "space_group": "R3", "property": "electronic permittivity and Born charges", "method": {"name": "HSE06 perturbation theory, with the ions held, on the structure from r²SCAN", "program": "dft", "known_error": "In our tests of HSE06 on 19 crystals without moments, the electronic permittivity was typically 2% from the measured one, and at worst 35% too low."}, "notes": ["Those differ slightly, which adds to the error of any difference between the runs, and can by itself fail a check.", "The indices and the reflectance, at normal incidence, hold well below the gap and above the vibrations, and the polarisability is by Clausius and Mossotti's relation. A single permittivity is a mean over directions, and the single index and the reflectance follow from the mean electronic permittivity. The principal indices are listed lowest first, and the birefringence is their spread.", "Tensors have x along a and y in the plane of a and b, and a Born tensor is that of the atom at its site's listed position, with a row for each direction of the field. An element's sites are numbered in the structure's order.", "The structure's stability wasn't tested in HSE06.", "The remaining notes are on the crystal's structure and ground state.", "The gap in r²SCAN is typically 20 to 30% too narrow, by our tests."], "caution": "Some of these results are doubtful; see the notes after them.", "structure": {"cell": {"a": 6.57, "c": 17.694}, "sites": [["Sc", "3a", 0, 0, 0], ["In", "3a", 0, 0, 0.2049], ["In", "3a", 0, 0, 0.4971], ["In", "3a", 0, 0, 0.7025], ["S", "9b", 0.0022, 0.701, 0.0978], ["S", "9b", 0.0077, 0.3085, 0.5984]], "relaxed_in": "r²SCAN", "starting_structure": "a calculated one from the Alexandria database"}, "values": {"electronic_permittivity": 7.23, "refractive_index": 2.69, "principal_refractive_indices": [2.677, 2.696, 2.696], "birefringence": 0.02, "reflectance_below_the_gap": 0.21, "electronic_polarisability_Å3_per_formula_unit": 35.5, "electronic_permittivity_tensor": [[7.27, 0, 0], [0, 7.27, 0], [0, 0, 7.16]], "born_charges_e": [{"site": "Sc", "mean": 4.14, "tensor": [[4.17, -0.15, 0], [0.15, 4.17, 0], [0, 0, 4.08]]}, {"site": "In1", "mean": 3.88, "tensor": [[3.84, 0.26, 0], [-0.26, 3.84, 0], [0, 0, 3.95]]}, {"site": "In2", "mean": 4.0, "tensor": [[3.99, 0.07, 0], [-0.07, 3.99, 0], [0, 0, 4.01]]}, {"site": "In3", "mean": 3.88, "tensor": [[3.93, -0.24, 0], [0.24, 3.93, 0], [0, 0, 3.78]]}, {"site": "S1", "mean": -2.65, "tensor": [[-2.54, 0.28, -0.69], [0.16, -2.74, -0.14], [-0.78, -0.26, -2.67]]}, {"site": "S2", "mean": -2.65, "tensor": [[-2.43, -0.14, -0.67], [-0.07, -2.9, -0.46], [-0.88, -0.68, -2.61]]}]}, "ground_state": {"method": "r²SCAN", "program": "dft", "energy_above_hull_meV_per_atom": 38, "magnetic_order": "none"}, "notes_on_the_results": {"notes": ["The field's k-mesh was a little too coarse. So HSE06's response is corrected by two thirds of the change that r²SCAN shows from that mesh to a converged one, since HSE06's electronic permittivity changed by about that share in our tests. Uncorrected, the mean electronic permittivity is 7.19."]}, "run_times": {"this_property": ["HSE06 single point (10 atoms, 25 k-points): 12 s on 16 vCPUs (AMD EPYC).", "HSE06 DFPT permittivity and Born charges with their ground state (10 atoms, 25 k-points): 6.5 min on 16 vCPUs (AMD EPYC).", "HSE06 DFPT permittivity and Born charges with their ground state (10 atoms, 98 k-points): 16 min on 32 vCPUs (AMD EPYC).", "r²SCAN DFPT permittivity and Born charges with their ground state (10 atoms, 25 k-points): 87 s on 4 vCPUs (AMD EPYC).", "r²SCAN DFPT permittivity and Born charges with their ground state (10 atoms, 98 k-points): 64 s on 16 vCPUs (AMD EPYC).", "r²SCAN DFPT permittivity and Born charges with their ground state (10 atoms, 4×4×4 k-mesh, further k-points of its own for the field's response): 85 s on 4 vCPUs (Intel Xeon 6975P-C).", "Together these used 11 vCPU-hours."]}}